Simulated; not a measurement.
{"formula": "Au3Al", "space_group": "Pmmn", "property": "orbital make-up of the electronic states", "method": {"name": "r²SCAN, with Löwdin's projections of the states", "program": "our DFT code", "known_error": "In our tests on 61 crystals, our DFT code and VASP agreed within 0.05 eV on a centre and 1 point on a share nine times in ten, but another choice of orbitals often changes a share by 10 to 60% of itself, and typically moves a centre by 0.1 eV, or by 0.3 for an early metal's d and 0.7 for a metal's p."}, "notes": ["Our DFT code projects the states on free atoms' orbitals, made orthogonal by Löwdin's method, and our own script averages over energy, so counts and shares are approximate.", "A shell's centre is the mean energy of the middle 80% of its filled states, over all its element's atoms, and its marks are the means around their 10% and 90% points. Its count includes its share of the bonds, so a formally empty shell has one too.", "Energies are from the Fermi level, and states are counted down to −12 eV, or −17 for Al 3p. A shell may have gaps between its marks, so its centre is a mean and needn't be a level. Weight in a distant band can pull a mark far out, and the centre too.", "Densities of states are of both spins, and are converged to about 5%, except beside narrow peaks and in dips. Those at the Fermi level are averaged over about 0.1 eV, so beside a steep edge they take in its tail.", "These states are calculated without spin–orbit coupling, which would split Au 5d."], "caution": "Some of these results are doubtful; see the notes after them.", "structure": {"origin_choice": 2, "cell": {"a": 4.518, "b": 5.758, "c": 5.16}, "sites": [["Au", "2a", 0.25, 0.25, 0.1315], ["Au", "4e", 0.25, 0.0011, 0.6639], ["Al", "2b", 0.25, 0.75, 0.1904]], "relaxed_in": "r²SCAN", "starting_structure": "a calculated one from the Alexandria database"}, "values": {"filled_shells": {"Au 5d": {"electrons_per_atom": 9.7, "centre_eV": -5.0, "lower_mark_eV": -6.9, "upper_mark_eV": -3.0}, "Al 3p": {"electrons_per_atom": 2.5, "centre_eV": -4.46, "lower_mark_eV": -8.1, "upper_mark_eV": -0.7}}, "states_at_the_fermi_level_per_eV_per_atom": 0.28, "mean_states_per_eV_per_atom_in_ranges_from_the_fermi_level": {"−1.5 to 0 eV": 0.3, "−0.3 to 0 eV": 0.27, "0 to 0.3 eV": 0.26, "0 to 1.5 eV": 0.24}, "shares_at_the_fermi_level_percent": {"Al 3p": 33, "Au 5d": 24, "the rest": 43}, "states_at_the_fermi_level_per_eV_per_atom_of_its_element": {"Au 5d": 0.089, "Al 3p": 0.37}}, "ground_state": {"method": "r²SCAN", "program": "our DFT code", "energy_above_hull_meV_per_atom": 42, "magnetic_order": "none"}, "notes_on_the_results": {"notes": ["Within 1.5 eV of the Fermi level the density of states, per eV and atom and averaged over about 0.1 eV, is highest (0.32) at −1.15 eV. Within 1.5 eV of the Fermi level it is lowest (0.21) at the upper end of that range.", "The rest of the states lies in shells that aren't named, such as most elements' outer s, or in no orbital, as between the atoms. At the Fermi level it is so large that the named shells are a poor description. Most metals' empty p shells aren't projected on, so their neighbours' counts and shares take in part of that weight.", "The remaining notes are on the crystal's structure and ground state.", "Another structure of this formula, one built by analogy with a form of Ag₃Al, in space group R3, lies 13 meV per atom below the crystal."]}, "run_times": {"this_property": ["Our DFT code, r²SCAN single point with density of states (8 atoms, 336 k-points, 2,340-point k-mesh for the density of states): 27 s on 16 vCPUs (Intel Xeon)."]}}